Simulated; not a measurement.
{"formula": "ScAlO3", "space_group": "Pnma", "property": "lattice thermal conductivity", "of": {"temperature_K": 300}, "method": {"name": "the phonons' Boltzmann equation with three-phonon, four-phonon and isotope scattering, and wave-like tunnelling between branches, on forces from r²SCAN", "program": "The DFT code, phono3py 4.13 and FourPhonon 1.3, with our own scripts for the force constants", "known_error": "In our test of r²SCAN near 300 K on 44 crystals that are bonded in three dimensions, it lay typically 13% above single crystals' measured values and 50% above polycrystals', and one in ten was off by a factor of 2."}, "notes": ["The crystal is taken as perfectly ordered, and any mixing of its elements on one kind of site, as in a solid solution, would usually lower the conductivity, and greatly if their masses differ widely.", "The conductivity is a mean over directions, for the perfect lattice as it is at 0 K, whether or not that survives to this temperature.", "The force constants were fitted to the forces in 70 randomly displaced supercells, with Born charges found by perturbation theory with r²SCAN.", "The strongest bonds set the cubic forces' share, which says little of a loosely held atom.", "The carriers' medians are weighted by the heat that each mode carries, and that of the free path needn't be the product of the other two. These medians follow whichever modes still carry the heat, so more scattering can raise them.", "Branches are counted from the lowest at each wavevector.", "The phonons' mesh has 315 wavevectors, and a listed mode's share of the heat is that of all its equivalent wavevectors together. The modes nearest Γ also stand for the longer waves that the mesh misses, so their shares, and those of the lowest frequencies, depend on the mesh.", "Tunnelling between branches is in the conductivity, and is left out of the shares of the heat and of the medians. Tunnelling isn't calculated again for any figure in grains, with one isotope or without four-phonon scattering.", "The grains' walls are taken to scatter every phonon.", "Wavevectors q are in the reciprocal axes of the conventional cell.", "The remaining notes are on the crystal's structure and ground state.", "The gap in r²SCAN is typically 20 to 30% too narrow, by our tests."], "values": {"conductivity_W_per_m_K": 12, "conductivity_by_axis_W_per_m_K": {"a": 12, "b": 11, "c": 13}, "isotopically_pure_conductivity_W_per_m_K": 12, "conductivity_in_100_nm_grains_W_per_m_K": 7.8, "lattice_thermal_diffusivity_mm2_per_s": 3.8, "isochoric_heat_capacity_MJ_per_m3_K": 3.11, "heat_carriers": {"median_free_path_nm": 41, "median_speed_km_per_s": 5.0, "median_lifetime_ps": 7.1, "percent_of_heat_capacity_that_carries_half_the_heat": 0.66}, "frequency_below_which_heat_is_carried_cm-1": {"50%": 110, "90%": 348}, "percent_of_heat_by_frequency_cm-1": {"0 to 50": 5, "50 to 100": 38, "100 to 150": 26, "150 to 200": 9, "200 to 250": 5, "250 to 300": 4, "300 to 350": 3, "350 to 400": 3, "400 to 450": 2, "450 to 500": 1, "over 500": 4}, "percent_of_heat_by_branch": {"1": 21, "2": 24, "3": 27, "4": 4, "5": 1, "6": 1, "7 to 60": 22}, "modes_that_carry_the_most_heat": [{"branch": 3, "at": "q = (1/7, 0, 0)", "equivalent_wavevectors": 2, "frequency_cm-1": 93, "speed_km_per_s": 9.9, "lifetime_ps": 20, "percent_of_heat": 4.9}, {"branch": 3, "at": "q = (0, 0, 1/9)", "equivalent_wavevectors": 2, "frequency_cm-1": 74, "speed_km_per_s": 9.6, "lifetime_ps": 25, "percent_of_heat": 4.4}, {"branch": 3, "at": "q = (0, 1/5, 1/9)", "equivalent_wavevectors": 4, "frequency_cm-1": 108, "speed_km_per_s": 8.6, "lifetime_ps": 12, "percent_of_heat": 3.5}, {"branch": 1, "at": "q = (1/7, 0, 1/9)", "equivalent_wavevectors": 4, "frequency_cm-1": 67, "speed_km_per_s": 5.5, "lifetime_ps": 28, "percent_of_heat": 3.4}, {"branch": 3, "at": "q = (1/7, 1/5, 0)", "equivalent_wavevectors": 4, "frequency_cm-1": 129, "speed_km_per_s": 9.4, "lifetime_ps": 9.0, "percent_of_heat": 3.2}, {"branch": 2, "at": "q = (0, 0, 1/9)", "equivalent_wavevectors": 2, "frequency_cm-1": 41, "speed_km_per_s": 5.3, "lifetime_ps": 56, "percent_of_heat": 3.0}, {"branch": 2, "at": "q = (1/7, 1/5, 1/9)", "equivalent_wavevectors": 8, "frequency_cm-1": 84, "speed_km_per_s": 5.4, "lifetime_ps": 14, "percent_of_heat": 2.9}, {"branch": 1, "at": "q = (0, 1/5, 0)", "equivalent_wavevectors": 2, "frequency_cm-1": 50, "speed_km_per_s": 5.4, "lifetime_ps": 35, "percent_of_heat": 2.6}], "heat_capacity_weighted_anharmonic_linewidth_percent_of_frequency": 1.2, "cubic_forces_at_classical_thermal_displacements_percent_of_harmonic": 12, "four_phonon_percent_of_heat_carrying_phonons_scattering": 7, "tunnelling_percent_of_conductivity": 6}, "structure": {"cell": {"a": 5.223, "b": 7.211, "c": 4.928}, "sites": [["Sc", "4c", 0.0695, 0.25, 0.4783], ["Al", "4a", 0, 0, 0], ["O", "4c", 0.4555, 0.25, 0.6208], ["O", "8d", 0.1948, 0.5617, 0.6916]], "relaxed_in": "r²SCAN", "starting_structure": "a measured one from the Crystallography Open Database"}, "ground_state": {"method": "r²SCAN", "program": "dft", "energy_above_hull_meV_per_atom": 14, "magnetic_order": "none"}, "notes_on_the_results": {"notes": ["The conductivity would be 7% higher without four-phonon scattering, and unchanged in the relaxation-time approximation.", "Our own correction for the longest sound waves, which phono3py's mesh samples poorly, gives 17% of the conductivity.", "A separate calculation of its harmonic spectrum, by frozen waves, found no imaginary mode at its own wavevectors."]}, "run_times": {"this_property": ["Drawing of randomly displaced supercells: 2 s on 4 vCPUs (AMD EPYC).", "r²SCAN single point, 20 runs: from 20 s (60 atoms, 2×2×2 k-mesh) to 36 s (80 atoms, 4 k-points) on 4 vCPUs (AMD EPYC), summing to 8.8 min.", "r²SCAN single point, 54 runs: from 9 s (80 atoms, 2×2×2 k-mesh) to 98 s (100 atoms, 4 k-points) on 16 vCPUs, summing to 25 min.", "r²SCAN DFPT permittivity and Born charges with their ground state (20 atoms, 72 k-points): 88 s on 16 vCPUs (Intel Xeon).", "phono3py and FourPhonon, phonon Boltzmann transport with three-phonon scattering and randomly sampled four-phonon processes, after a fit of force constants to given forces (20 atoms, 315 three-phonon q-points): 5.7 min on 16 vCPUs (Intel Xeon).", "Together these used 9.0 vCPU-hours."]}}